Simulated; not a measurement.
{"material": "amorphous Si₆₈B₂₂Mg₁₀ oxide", "family": "silicate glasses and oxynitrides", "design": {"base": "Si", "second": "Mg", "second_percent": 10, "third": "B", "third_percent": 22, "fourth": null, "fourth_percent": 0, "nitrogen": 0}, "nominal_atomic_percent": {"B": 7.89, "Mg": 3.58, "O": 64.16, "Si": 24.37}, "method": "One cell of this glass, which learned potentials quenched from the melt and DFT then relaxed. One cell's values scatter about the glass's. Springs kept the hot anions from pairing. So fast a quench leaves more disorder than a real glass has, and the composition may really crystallise or unmix. VASP then calculated the cells in r²SCAN+rVV10 at one k-point, without spin. A cell counts as relaxed if no force is over 0.15 eV/Å. A learned potential proposes how the ions follow a strain or a field, and directions in which it slides are pinned. That can leave one cell's modulus a fifth too high. The moduli are Voigt's averages, an upper bound. Neighbours are counted within 1.32 times the cation's usual distance to its three nearest anions, and their means are over the cations. The mean bond length averages each kind of bond's median. The formation energy is from the elements' crystals and molecules, whose runs had their own cutoff and k-meshes, with no correction. The electrons' responses are plain r²SCAN's. The spectrum is of independent electrons on a finer mesh, with the empty bands raised by HSE06's shift. Tauc's line is fitted where α is 30,000 to 200,000 per cm, and no gap is given where it ends well below the cells' lowest transitions. The index is at 633 nm, from ε∞ in a finite field, with that spectrum's dispersion.", "check_against_measurements": {"summary": "Against measurements on dense films and bulk glasses of oxides and oxynitrides, this method's mean error, and its root-mean-square error in a change, were: density 1% low and 5% (45 cases); Young's modulus 18% low and 21% (29 cases); index 1% high and 3% (34 cases); dielectric constant κ 3% low and 37% (76 cases); Tauc gap 13% low and 23% (31 cases, and 1 with no value). Over amorphous materials of all sorts, they were 1% high and 2% for 50 bond lengths, and 1% high and 13% for 53 coordination numbers. No formation energy or thermal conductivity was compared.", "properties": {"density": {"bar": "met", "least_change_taken_as_resolved": "12%"}, "Young's modulus": {"bar": "missed, with an error in a change of 21% (23% among films), against a bar of 11% and 64% for predicting no change", "least_change_taken_as_resolved": "26%"}, "refractive index": {"bar": "missed, with an error in a change of 4.1% among films, against a bar of 3.5% and 19% for predicting no change", "least_change_taken_as_resolved": "7%"}, "dielectric constant κ": {"bar": "missed, with an error in a change of 37% (45% among films), against a bar of 15% and 90% for predicting no change", "least_change_taken_as_resolved": "57%"}, "Tauc gap": {"bar": "missed, with an error in a change of 23%, against a bar of 9% and 39% for predicting no change", "least_change_taken_as_resolved": "26%"}, "mean bond length": {"bar": "missed, with an error in a change of 2.7% among films, against a bar of 2% and 22% for predicting no change", "least_change_taken_as_resolved": "4%"}, "mean coordination number": {"bar": "missed, with an error in a change of 13% (15% among films), against a bar of 10% and 69% for predicting no change", "least_change_taken_as_resolved": "17%"}}}, "caution": "Some of these results are doubtful; see the notes after them.", "atoms_in_the_cell": {"B": 8, "Mg": 4, "O": 64, "Si": 24}, "density_g_per_cm3": 2.216, "youngs_modulus_gpa": 43.357, "mean_coordination": 3.778, "mean_bond_length_angstrom": 1.625, "formation_energy_ev_per_atom": -2.825, "bulk_modulus_gpa": 17.988, "shear_modulus_gpa": 19.739, "failures": [], "structure_from_the_learned_potential": {"cubic_cell_side_angstrom": 11.307, "positions_angstrom": {"B": [[1.85, 1.179, 6.342], [3.55, 2.761, 6.64], [4.148, 8.659, 1.623], [9.875, 11.098, 2.736], [2.705, 4.159, 3.014], [0.901, 6.123, 6.388], [3.857, 10.81, 6.523], [2.973, 2.888, 9.034]], "Mg": [[0.798, 3.7, 7.305], [9.455, 4.84, 6.381], [5.234, 6.223, 9.413], [0.701, 1.013, 9.641]], "O": [[10.623, 6.01, 1.738], [1.752, 9.359, 4.364], [10.503, 0.809, 2.951], [1.679, 6.001, 0.716], [6.412, 9.301, 9.207], [1.822, 8.239, 8.321], [7.811, 1.614, 7.675], [3.096, 6.43, 9.851], [10.377, 2.898, 6.736], [6.984, 1.693, 5.16], [1.638, 2.66, 8.871], [2.914, 2.821, 2.813], [1.426, 4.616, 2.878], [6.932, 10.73, 6.391], [8.452, 5.517, 4.852], [4.646, 10.45, 7.567], [11.005, 1.308, 11.177], [8.196, 8.696, 7.361], [5.435, 4.769, 10.477], [3.826, 9.016, 9.555], [8.846, 5.679, 10.976], [4.748, 9.562, 0.821], [5.049, 1.447, 3.37], [1.005, 7.318, 5.776], [3.965, 8.957, 2.939], [5.045, 5.674, 5.573], [6.27, 6.185, 3.321], [6.322, 2.281, 10.533], [4.869, 11.26, 10.154], [3.655, 2.801, 10.205], [2.845, 0.367, 6.766], [4.225, 6.916, 7.691], [2.198, 2.53, 6.21], [0.081, 5.138, 6.116], [8.013, 9.143, 4.728], [1.686, 10.732, 9.426], [6.443, 0.223, 0.874], [1.76, 8.441, 10.928], [9.321, 5.516, 8.253], [10.23, 0.782, 8.279], [3.826, 0.723, 1.227], [8.296, 4.958, 2.17], [8.04, 0.394, 9.974], [3.612, 7.8, 5.258], [3.782, 7.463, 1.041], [4.555, 2.47, 5.806], [8.491, 1.816, 0.82], [6.011, 8.166, 6.167], [1.158, 7.208, 3.082], [5.955, 3.766, 4.043], [10.239, 3.737, 0.723], [3.721, 5.039, 3.375], [9.279, 0.575, 5.819], [9.244, 2.693, 9.793], [0.586, 0.746, 6.24], [9.223, 9.965, 2.553], [7.069, 6.764, 9.019], [10.521, 8.556, 4.311], [1.823, 5.785, 7.461], [8.992, 7.939, 9.673], [3.748, 3.241, 7.889], [8.52, 7.411, 2.899], [4.891, 3.121, 1.193], [4.065, 10.349, 5.247]], "Si": [[8.816, 1.39, 8.944], [7.658, 8.336, 8.837], [5.217, 5.185, 4.011], [10.435, 1.307, 6.688], [2.672, 6.882, 8.306], [7.314, 1.2, 11.225], [5.628, 2.309, 4.6], [9.844, 2.342, 0.035], [9.079, 8.713, 3.612], [9.457, 5.097, 1.061], [4.935, 11.117, 0.476], [5.097, 3.3, 10.881], [7.277, 9.178, 6.128], [7.732, 0.814, 6.258], [2.175, 9.275, 9.572], [8.717, 6.272, 9.488], [0.737, 8.082, 4.372], [4.163, 2.039, 2.134], [3.353, 9.157, 4.407], [0.864, 5.935, 2.124], [7.928, 5.953, 3.419], [2.581, 7.102, 0.009], [4.97, 10.052, 9.097], [4.779, 7.149, 6.132]]}}, "structure_relaxed_by_dft": {"cubic_cell_side_angstrom": 11.213, "positions_angstrom": {"B": [[1.918, 1.262, 6.273], [3.588, 2.857, 6.595], [4.158, 8.496, 1.641], [9.794, 11.111, 2.71], [2.593, 4.041, 3.015], [0.817, 6.112, 6.288], [3.842, 10.725, 6.489], [2.967, 2.915, 8.965]], "Mg": [[0.773, 3.73, 7.209], [9.363, 4.793, 6.189], [5.202, 6.17, 9.362], [0.773, 1.014, 9.576]], "O": [[10.473, 5.994, 1.773], [1.692, 9.32, 4.302], [10.462, 0.869, 3.011], [1.626, 5.886, 0.76], [6.41, 9.203, 9.149], [1.814, 8.166, 8.272], [7.782, 1.596, 7.63], [3.013, 6.292, 9.783], [10.275, 2.878, 6.637], [7.027, 1.757, 5.102], [1.636, 2.666, 8.765], [2.815, 2.703, 2.824], [1.31, 4.496, 2.901], [6.815, 10.684, 6.304], [8.325, 5.573, 4.719], [4.582, 10.285, 7.538], [11.001, 1.286, 11.133], [8.132, 8.657, 7.225], [5.384, 4.757, 10.494], [3.841, 8.848, 9.542], [8.831, 5.595, 10.806], [4.814, 9.387, 0.862], [4.995, 1.397, 3.419], [0.841, 7.362, 5.785], [3.934, 8.805, 2.947], [4.971, 5.601, 5.488], [6.11, 6.201, 3.213], [6.305, 2.269, 10.485], [4.842, 11.126, 10.115], [3.631, 2.77, 10.141], [2.932, 0.486, 6.72], [4.178, 6.789, 7.647], [2.246, 2.622, 6.132], [0.071, 5.1, 5.913], [7.851, 9.115, 4.596], [1.777, 10.648, 9.387], [6.415, 0.208, 0.922], [1.738, 8.331, 10.883], [9.3, 5.433, 8.079], [10.216, 0.787, 8.22], [3.78, 0.6, 1.289], [8.124, 4.957, 2.059], [8.015, 0.37, 9.917], [3.483, 7.716, 5.279], [3.764, 7.316, 1.047], [4.626, 2.558, 5.805], [8.477, 1.762, 0.868], [5.921, 8.091, 6.105], [1.146, 7.104, 3.122], [5.927, 3.758, 3.91], [10.185, 3.709, 0.784], [3.612, 4.939, 3.332], [9.241, 0.494, 5.791], [9.216, 2.665, 9.761], [0.663, 0.791, 6.169], [9.092, 10.019, 2.462], [7.045, 6.672, 8.877], [10.36, 8.529, 4.158], [1.726, 5.735, 7.376], [8.988, 7.844, 9.504], [3.755, 3.34, 7.854], [8.342, 7.44, 2.727], [4.821, 3.018, 1.234], [4.015, 10.247, 5.213]], "Si": [[8.796, 1.372, 8.891], [7.636, 8.251, 8.705], [5.118, 5.143, 3.913], [10.397, 1.288, 6.612], [2.616, 6.78, 8.246], [7.286, 1.174, 11.172], [5.64, 2.33, 4.562], [9.828, 2.305, 0.093], [8.921, 8.724, 3.467], [9.36, 5.063, 1.033], [4.924, 10.95, 0.527], [5.059, 3.267, 10.845], [7.165, 9.129, 6.021], [7.699, 0.817, 6.202], [2.191, 9.166, 9.54], [8.696, 6.183, 9.322], [0.661, 8.06, 4.331], [4.088, 1.937, 2.173], [3.285, 9.063, 4.386], [0.805, 5.844, 2.165], [7.772, 5.985, 3.286], [2.54, 6.97, 0.043], [4.949, 9.918, 9.059], [4.699, 7.059, 6.085]]}}, "notes_on_the_results": {"known_limit": "Over the 6 cells of amorphous Si₆₈B₂₂Mg₁₀ oxide, 3 of the 48 B atoms have only two neighbours. The learned potential's fast quench often leaves such atoms, so boron's coordination here, and the properties that depend on it, needn't be a real glass's."}, "run_times": ["melt and quench on the learned potential PET-MAD-S 1.6 (with VASP's single points, to correct its pressure), 6 runs (100 to 103 atoms): 2,896 to 5,176 s each on 4 vCPUs (AMD EPYC, Intel Xeon).", "r²SCAN+rVV10 relaxation in VASP, 6 runs (100 to 103 atoms): 237 to 865 s each on 16 vCPUs (AMD EPYC).", "r²SCAN response to a field in VASP, 4 runs (100 to 101 atoms): 877 to 1,529 s each on 16 vCPUs (AMD EPYC).", "r²SCAN response to a field in VASP (again, by damped steps, as the Born charges had missed their sum rule), 2 runs (100 atoms): 1,401 to 1,420 s each on 16 vCPUs (AMD EPYC).", "r²SCAN+rVV10 force constants in VASP, 4 runs (100 to 101 atoms): 401 to 735 s each on 16 vCPUs (AMD EPYC).", "r²SCAN+rVV10 elastic constants in VASP, 6 runs (100 to 103 atoms): 669 to 1,370 s each on 16 vCPUs (AMD EPYC).", "HSE06 levels in VASP, 4 runs (100 to 101 atoms): 94 to 165 s each on 16 vCPUs (AMD EPYC, Intel Xeon).", "r²SCAN optical spectrum in VASP, 4 runs (100 to 101 atoms): 398 to 661 s each on 16 vCPUs (AMD EPYC, Intel Xeon)."]}